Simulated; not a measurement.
{"conductor": "MoSi2 (C11b)", "space_group": "I4/mmm (139)", "shape": "a free-standing (101) film with both faces ending in Si that, as cut, lies 0.99 Å above the next layer, of Mo", "atoms_in_the_bare_cut's_repeat": "Mo10Si20", "nominal_thickness_nm_at_r²SCAN's_lattice": 2.96, "series": ["The (101) films of MoSi2 (C11b) with both faces ending in Si that, as cut, lies 0.99 Å above the next layer, of Mo", "Conductors' bare films of about 3 nm in thickness"], "about": "The ballistic conductance counts the channels that are open along the current, with the atoms at rest. It's the most that this perfect periodic structure could pass, with ideal contacts, and isn't a resistivity: a real line conducts far less once it's longer than a mean free path, and roughness can scatter its surface's states most.", "method": "Plane-wave PAW DFT in VASP, in r²SCAN, PBEsol, RPBE and PBEsol+SOC, at 450 eV, with the datasets Si and Mo_pv, about 15 Å of vacuum and no dipole correction. The structure is r²SCAN's, and in PBEsol and RPBE it's scaled evenly to that method's own bulk volume, without being relaxed again. PBEsol+SOC adds spin–orbit coupling to PBEsol's converged potential, without further self-consistency. The self-consistent run, which gives the work function, has a Gaussian smearing of 0.06 eV, and k-points that span 60 Å or more. In its fixed potential we took the bands and their slopes at 735 k-points in r²SCAN, on a mesh that is 2 times as fine near the Fermi level. Our own script then continued each level linearly across its cell of that mesh, found the chemical potential at 300 K, and averaged the number of open channels over the electrons' energies. The bulk's values are calculated likewise, along the same direction. The nominal thickness is that of a layer that holds the conductor's atoms at the bulk's mean volume for an atom. The excess energy is at 0 K, over as much of the bulk crystal as its atoms make. 1 fΩ m² is 10⁻¹⁵ Ω m², and one quantum is 77.5 µS.", "structure_found_by": "It's a flat cut through the crystal. It keeps r²SCAN's bulk lattice along its plane, in the shortest repeat. PBEsol relaxed all its atoms, both as cut and from a shaken start with no symmetry. The shaken one ended no lower, to within 9 meV, so r²SCAN then relaxed the other. Longer repeats and other packings weren't searched, so it needn't be the lowest form, and a real film might reconstruct or break up. r²SCAN's relaxation has 0.1 eV of smearing, and k-points that span 40 Å or more. With those it also tried a start with parallel moments and one with mixed signs. No moment of 0.1 μB stayed that lowers the cell by 3 meV, so the final runs start with no spin.", "tests": "Our sums gave free electrons' exact conductance within 1% in one, two and three dimensions, but they can miscount at a node or a small gap, usually upwards, unless the mesh there is very fine. Several metals' bulk conductances are within about 1% of those that a second code, our DFT code, gave by another method, and CoSi's and CuAl2's within 3%. A finer mesh moved most tested bulks' by at most about 1%. In seven films, of Cu, Ru, Mo, NiAl, MoP, CoSi and NbAs, a cutoff of 600 eV, 5 Å more vacuum, denser k-points or a finer mesh for the bands moved r²SCAN's conductance by at most 1.1%, its excess energy by 0.4% and its work function by 0.03 eV (0.7%). ", "lab_check": "The conductance hasn't been checked against measurements. The work functions missed our check, on 24 clean faces of ten elements, in films of 1.5 nm or more, against Derry, Kern and Worth's recommended values (as arXiv:1902.07811 quotes them). On average r²SCAN's were 0.28 eV (5.9%) off, PBEsol's 0.20 eV (4.2%) and RPBE's 0.41 eV (8.7%), mostly too low, where our mark was 5%. Their changes between faces were 38 to 43% off, against a mark of 35%, though about 89% had the right sign.", "results": {"r²SCAN": {"ballistic_conductance_along": {"[010]": {"in_quanta_of_2e2_over_h_per_nm_of_width": 10.1, "per_area_of_the_cross_section_per_fOhm_m2": 0.263, "the_bulk's_per_fOhm_m2": 0.108, "over_the_bulk's": 2.43, "quanta_with_the_chemical_potential_shifted_by_eV": {"-0.2": 11.0, "-0.1": 9.97, "+0.1": 8.71, "+0.2": 7.21}, "conductivity_over_the_bulk's_if_all_states_had_one_lifetime": 1.67}, "[1-1-1]": {"in_quanta_of_2e2_over_h_per_nm_of_width": 8.57, "per_area_of_the_cross_section_per_fOhm_m2": 0.224, "the_bulk's_per_fOhm_m2": 0.135, "over_the_bulk's": 1.66, "quanta_with_the_chemical_potential_shifted_by_eV": {"-0.2": 7.63, "-0.1": 7.84, "+0.1": 7.82, "+0.2": 6.87}, "conductivity_over_the_bulk's_if_all_states_had_one_lifetime": 0.935}}, "density_of_states_at_the_chemical_potential_per_eV_and_atom_of_the_conductor": 0.22, "the_bulk's_density_of_states": 0.0679, "work_function_eV": 5.08, "excess_energy_eV_per_atom": 0.131, "excess_energy_per_nominal_surface_J_m2": 2.33}, "PBEsol": {"lengths_scaled_by": 0.9975, "ballistic_conductance_along": {"[010]": {"in_quanta_of_2e2_over_h_per_nm_of_width": 10.3, "per_area_of_the_cross_section_per_fOhm_m2": 0.269, "the_bulk's_per_fOhm_m2": 0.118, "over_the_bulk's": 2.29, "quanta_with_the_chemical_potential_shifted_by_eV": {"-0.2": 11.8, "-0.1": 10.4, "+0.1": 9.07, "+0.2": 7.2}, "conductivity_over_the_bulk's_if_all_states_had_one_lifetime": 1.58}, "[1-1-1]": {"in_quanta_of_2e2_over_h_per_nm_of_width": 8.79, "per_area_of_the_cross_section_per_fOhm_m2": 0.23, "the_bulk's_per_fOhm_m2": 0.156, "over_the_bulk's": 1.48, "quanta_with_the_chemical_potential_shifted_by_eV": {"-0.2": 7.98, "-0.1": 8.16, "+0.1": 7.99, "+0.2": 6.82}, "conductivity_over_the_bulk's_if_all_states_had_one_lifetime": 0.814}}, "density_of_states_at_the_chemical_potential_per_eV_and_atom_of_the_conductor": 0.235, "the_bulk's_density_of_states": 0.0801, "work_function_eV": 5.05, "excess_energy_eV_per_atom": 0.141, "excess_energy_per_nominal_surface_J_m2": 2.51}, "RPBE": {"lengths_scaled_by": 1.0085, "ballistic_conductance_along": {"[010]": {"in_quanta_of_2e2_over_h_per_nm_of_width": 9.97, "per_area_of_the_cross_section_per_fOhm_m2": 0.258, "the_bulk's_per_fOhm_m2": 0.112, "over_the_bulk's": 2.32, "quanta_with_the_chemical_potential_shifted_by_eV": {"-0.2": 11.9, "-0.1": 10.3, "+0.1": 8.66, "+0.2": 6.99}, "conductivity_over_the_bulk's_if_all_states_had_one_lifetime": 1.59}, "[1-1-1]": {"in_quanta_of_2e2_over_h_per_nm_of_width": 8.63, "per_area_of_the_cross_section_per_fOhm_m2": 0.224, "the_bulk's_per_fOhm_m2": 0.145, "over_the_bulk's": 1.54, "quanta_with_the_chemical_potential_shifted_by_eV": {"-0.2": 8.05, "-0.1": 7.95, "+0.1": 7.76, "+0.2": 6.62}, "conductivity_over_the_bulk's_if_all_states_had_one_lifetime": 0.852}}, "density_of_states_at_the_chemical_potential_per_eV_and_atom_of_the_conductor": 0.243, "the_bulk's_density_of_states": 0.0802, "work_function_eV": 4.9, "excess_energy_eV_per_atom": 0.116, "excess_energy_per_nominal_surface_J_m2": 2.03}, "PBEsol+SOC": {"lengths_scaled_by": 0.9975, "ballistic_conductance_along": {"[010]": {"in_quanta_of_2e2_over_h_per_nm_of_width": 10.2, "per_area_of_the_cross_section_per_fOhm_m2": 0.266, "the_bulk's_per_fOhm_m2": 0.117, "over_the_bulk's": 2.28, "quanta_with_the_chemical_potential_shifted_by_eV": {"-0.2": 11.7, "-0.1": 10.4, "+0.1": 9.02, "+0.2": 7.19}, "conductivity_over_the_bulk's_if_all_states_had_one_lifetime": 1.58}, "[1-1-1]": {"in_quanta_of_2e2_over_h_per_nm_of_width": 8.71, "per_area_of_the_cross_section_per_fOhm_m2": 0.228, "the_bulk's_per_fOhm_m2": 0.155, "over_the_bulk's": 1.47, "quanta_with_the_chemical_potential_shifted_by_eV": {"-0.2": 7.97, "-0.1": 8.12, "+0.1": 7.96, "+0.2": 6.8}, "conductivity_over_the_bulk's_if_all_states_had_one_lifetime": 0.808}}, "density_of_states_at_the_chemical_potential_per_eV_and_atom_of_the_conductor": 0.23, "the_bulk's_density_of_states": 0.08}}, "agreement_on_the_conductance_per_area": {"[010]": {"range_across_methods_as_percent_of_their_mean": 4, "it_is": "above the bulk's in every method"}, "[1-1-1]": {"range_across_methods_as_percent_of_their_mean": 3, "it_is": "above the bulk's in every method"}}, "inside_the_film": {"about": "In r²SCAN. The shares of the conductance along [010] weigh each state by its projections on the atoms' spheres, which favour d orbitals.", "layers": 30, "spacings_of_the_top_layers_in_the_bulk_and_here_A": [[0.994, 0.905], [0.994, 0.891], [0.976, 0.988]], "percent_of_the_conductance_by_layer_from_the_top": [["Si", 3.6], ["Mo", 22.4], ["Si", 0.9], ["Si", 0.9], ["Mo", 9.8], ["Si", 0.5], ["Si", 0.4], ["Mo", 3.9], ["Si", 0.3], ["Si", 0.2], ["Mo", 3.1], ["Si", 0.2], ["Si", 0.2], ["Mo", 3.4], ["Si", 0.2], ["Si", 0.2], ["Mo", 3.4], ["Si", 0.2], ["Si", 0.2], ["Mo", 3.1], ["Si", 0.2], ["Si", 0.3], ["Mo", 3.9], ["Si", 0.4], ["Si", 0.5], ["Mo", 9.8], ["Si", 0.9], ["Si", 0.9], ["Mo", 22.4], ["Si", 3.6]], "surface_states": {"about": "States with over three quarters of their weight within 5 Å of the outermost atoms. We haven't tested which of them are topological.", "percent_of_the_conductance": 64, "percent_of_the_atoms_that_lie_there": 40}}, "structure_in_r²SCAN": {"repeat_A": [[3.2033, 0.0, 0.0], [1.6017, 4.2253, 0.0]], "currents'_directions": {"[010]": [1.0, 0.0, 0.0], "[1-1-1]": [0.354, 0.935, 0.0]}, "atoms_A": [["Si", 1.602, 4.173, 7.688], ["Mo", 0.0, 2.407, 8.593], ["Si", 3.203, 4.866, 9.484], ["Si", 1.602, 3.041, 10.471], ["Mo", 1.602, 5.461, 11.509], ["Si", 3.203, 3.659, 12.468], ["Si", 3.203, 6.055, 13.448], ["Mo", 1.602, 4.255, 14.458], ["Si", 0.0, 2.457, 15.435], ["Si", 3.203, 4.849, 16.413], ["Mo", 1.602, 3.051, 17.415], ["Si", 1.602, 5.478, 18.4], ["Si", 3.203, 3.641, 19.376], ["Mo", 3.203, 6.068, 20.372], ["Si", 1.602, 4.27, 21.362], ["Si", 0.0, 2.433, 22.338], ["Mo", 3.203, 4.86, 23.328], ["Si", 1.602, 3.062, 24.324], ["Si", 1.602, 5.45, 25.3], ["Mo", 3.203, 3.652, 26.285], ["Si", 3.203, 6.079, 27.287], ["Si", 1.602, 4.246, 28.265], ["Mo", 0.0, 2.448, 29.242], ["Si", 3.203, 4.873, 30.252], ["Si", 1.602, 3.044, 31.232], ["Mo", 1.602, 5.468, 32.191], ["Si", 3.203, 3.662, 33.229], ["Si", 3.203, 6.063, 34.216], ["Mo", 1.602, 4.296, 35.107], ["Si", 0.0, 2.53, 36.012]]}, "run_times": ["r²SCAN relaxation of a bulk crystal, in VASP, 2 runs (3 atoms): 66 to 120 s each on 16 vCPUs (AMD EPYC).", "r²SCAN bands of a bulk crystal, in VASP (3 atoms): 1,870 s on 32 vCPUs (AMD EPYC).", "PBEsol relaxation of a bulk crystal, in VASP, 2 runs (3 atoms): 22 to 82 s each on 16 vCPUs (AMD EPYC).", "PBEsol bands of a bulk crystal, in VASP (3 atoms): 636 s on 32 vCPUs (AMD EPYC).", "RPBE relaxation of a bulk crystal, in VASP, 2 runs (3 atoms): 21 to 88 s each on 16 vCPUs (AMD EPYC).", "RPBE bands of a bulk crystal, in VASP (3 atoms): 575 s on 32 vCPUs (AMD EPYC).", "PBEsol bands with spin–orbit coupling of a bulk crystal, in VASP (3 atoms): 6,465 s on 32 vCPUs (AMD EPYC).", "PBEsol relaxation of a film, in VASP, 2 runs (30 atoms): 1,412 to 2,052 s each on 32 vCPUs (AMD EPYC).", "r²SCAN relaxation of a film, in VASP (30 atoms): 3,164 s on 32 vCPUs (Intel Xeon).", "r²SCAN single point of a film, in VASP, 2 runs (30 atoms): 2,251 to 2,418 s each on 32 vCPUs (AMD EPYC, Intel Xeon).", "r²SCAN bands of a film, in VASP (30 atoms): 15,883 s on 32 vCPUs (Intel Xeon).", "r²SCAN single point of a bulk crystal, in VASP (3 atoms): 421 s on 16 vCPUs (AMD EPYC).", "PBEsol bands of a film, in VASP (30 atoms): 6,191 s on 32 vCPUs (AMD EPYC).", "PBEsol single point of a bulk crystal, in VASP (3 atoms): 301 s on 16 vCPUs (AMD EPYC).", "RPBE bands of a film, in VASP (30 atoms): 5,371 s on 32 vCPUs (Intel Xeon).", "RPBE single point of a bulk crystal, in VASP (3 atoms): 312 s on 16 vCPUs (AMD EPYC).", "PBEsol bands with spin–orbit coupling of a film, in VASP (30 atoms): 36,110 s on 32 vCPUs (Intel Xeon)."]}